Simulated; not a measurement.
{"formula": "FeBO3", "space_group": "R-3c", "property": "the optical frequencies, with the atoms that move in each", "method": {"name": "lattice dynamics at Γ, starting from the crystal as relaxed in LDA", "program": "our DFT code", "run_in": "LDA", "as_run": ["Our DFT code calculated the vibrations at Γ by perturbation theory in LDA, for the relaxed crystal, in its magnetic order."], "in_general": "The harmonic frequencies at the zone centre of the primitive cell are calculated in the ground state's own method and magnetic order, for a metal or an insulator. They leave out the longitudinal shift, anharmonicity and the rest of the zone, so they can't show that a crystal is stable. Against 15 or more crystals' measurements, r²SCAN's and HSE06's highest frequency was typically 2 or 3% off, more if soft. Our DFT code gives the force constants, or VASP the forces on displaced atoms, from which our own scripts take them. The scripts impose the crystal's symmetry and the acoustic sum rule, and find the modes.", "caveats": ["The ground state's runs didn't search the filling of the open d or f shell, so a state of lower energy, perhaps with a gap, may have been missed."]}, "notes": ["Our DFT code calculated the vibrations at Γ by perturbation theory in LDA, for the relaxed crystal, in its magnetic order."], "structure": {"cell": {"a": 4.419, "c": 13.357}, "sites": [["Fe", "6b", 0, 0, 0], ["B", "6a", 0, 0, 0.25], ["O", "18e", 0.3103, 0, 0.25]], "relaxed_in": "LDA", "starting_structure": "a measured one from the Crystallography Open Database"}, "values": {"lowest_optical_vibration_at_Γ_in_cm⁻¹": 323, "highest_vibration_at_Γ_without_the_longitudinal_shift_in_cm⁻¹": 1239}, "notes_on_the_results": {"notes": ["Optical vibrations at Γ in cm⁻¹, each with the element that has the largest share of its kinetic energy: 323 (×2, 87% O), 347 (×2, 86% O), 363 (×2, 91% Fe), 378 (64% O), 380 (100% Fe), 430 (66% O), 488 (×2, 92% O), 513 (54% B), 523 (71% O), 552 (×2, 43% Fe), 671 (×2, 95% O), 671 (60% O), 683 (63% O), 702 (×2, 91% O), 926 (100% O), 957 (100% O), 1226 (×2, 71% B), 1239 (×2, 73% B).", "Each element's frequency in cm⁻¹, if one of its atoms moved in every primitive cell, all in step, with the other atoms held, as a root mean square over sites and directions: Fe 372, B 935 and O 641. The root mean square of all the frequencies at Γ, with the three acoustic ones as zero, is 670 cm⁻¹."]}, "run_times": {"this_calculation": ["Our DFT code, LDA DFPT Γ-point phonons with their ground state (10 atoms, 11×11×11 k-mesh, spin-polarised): 4.0 min on 16 vCPUs (AMD EPYC)."]}}